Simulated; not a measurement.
{"material": "amorphous Hf₀.₇Dy₀.₃O₁.₈₅ on 4H-SiC", "family": "amorphous insulators on GaN and silicon carbide", "design": {"channel": "4H-SiC", "host": "Hf", "guest": "Dy", "share": 0.3, "nitrogen": 0}, "what": "band alignment of amorphous Hf₀.₇Dy₀.₃O₁.₈₅ on 4H-SiC(0001)", "method": "The line-up is the mean of 10 stacks in r²SCAN, and the insulator's edges are the median of 6 vibrating cells in dielectric-dependent PBE0. All were quenched with the learned potential PET-MAD. The channel's edges are HSE06's, with spin–orbit coupling. The code is our DFT code, but for the channel's lattice and spin–orbit shift and the permittivity, which are VASP's. The interfaces are abrupt, with no interlayer. A stack has a gap if r²SCAN gives it over 0.3 eV at its one k-point. The others are averaged in, and the barriers are unsound if they are the majority. The optical permittivity is from r²SCAN in VASP.", "check_against_measurements": {"summary": "Barriers for holes were compared with 18 photoemission values from three groups, mostly of simple oxides on GaN. A change of insulator within one group's values was 0.63 eV off, against 1.03 eV for predicting no change, but among the metal oxides alone it was hardly better than predicting no change. Barriers for electrons failed the same check (1.6 eV off, no better than no change), and oxynitrides, the interface's own dipole and the other properties are unchecked.", "properties": {"barrier for holes": {"bar": "missed, with an error in a change of 0.63 eV, where 0.5 was allowed and predicting no change gives 1.03", "least_change_taken_as_resolved": "0.65 eV"}}, "failed": {"barrier for electrons": "an error in a change of 1.63 eV, against a bar of 0.50 and 1.60 for predicting no change"}}, "known_limit": "Against 12 measured cases on GaN and SiC, ten of this method's conduction edges were within about 0.8 eV, as often high as low. MgO's was about 3 eV too low, and that of an oxide of Al and Ti 1.5 eV too high. So a change in the barrier for electrons between insulators was no better than predicting none. Where our DFT code holds a lanthanide's 4f shell in the core, it uses pslibrary's PAW files with an added f projector. That projector was set by agreement with VASP, so a repeat in VASP isn't wholly independent.", "caveats": ["The learned potential treated Dy as Y. DFT has Dy with its 4f shell in the core, so the edges leave out any 4f levels.", "By our own rule, a cell is partly crystallised if its cations' strongest Bragg peak is over half a perfect crystal's. Glassy ones have 0.15 to 0.4 of it, and some lie between.", "The hybrid's gaps of these glasses can miss those of real films by about 2 eV either way. Silica's is 9.9 eV against a measured 8.9 (Afanas'ev and Stesmans, 2000), and MgO's barriers on GaN are 2.3 eV for holes and 0.1 for electrons, against a measured 1.2 and 2.8 (Supardan and colleagues, 2019)."], "against_photoemission": "This very pair wasn't compared. In the check's HfO₂ on 4H-SiC, the insulator's conduction edge over the channel's valence edge is 0.23 eV above one group's measured value, and the barrier for holes is 0.57 eV above one group's measured value. This design may miss by another amount.", "percent_of_stacks_with_a_gap": 100.0, "channel_gap_ev": 3.137, "values": {"electron_barrier_ev": 0.754, "hole_barrier_ev": 2.208, "insulator_gap_ev": 6.099, "density_g_cm3": 8.797, "optical_permittivity": 4.014}, "standard_errors_of_sampling": {"electron_barrier_ev": 0.107, "hole_barrier_ev": 0.107, "insulator_gap_ev": 0.074, "density_g_cm3": 0.092, "optical_permittivity": 0.042}, "partly_crystallised_but_counted_with_the_rest": {"stacks": "1 of 10", "cells_of_the_glass": "0 of 6"}, "definitions": "The barrier for holes is the channel's valence edge less the insulator's, and that for electrons is the insulator's conduction edge less the channel's. By our own rule, the glass's valence edge passes over one filled level for every 20 anions, which in oxides usually puts it 0.2 to 0.7 eV under the highest, and with nitrogen can put it further. Its conduction edge passes over up to as many empty levels that are spread over fewer than ten atoms.", "run_times": ["r²SCAN and HSE06 on the channel's crystal in our DFT code (8 atoms): 8 s on 16 vCPUs (Intel Xeon).", "melt, quench and vibrations of the glass with PET-MAD, 6 runs (97 atoms): 1,526 to 1,654 s each on 4 vCPUs (AMD EPYC).", "r²SCAN relaxation of the glass in our DFT code, 6 runs (97 atoms): 229 to 455 s each on 16 vCPUs (Intel Xeon).", "levels of the glass in our DFT code, once with HSE06 and twice with dielectric-dependent PBE0, 6 runs (97 atoms): 571 to 974 s each on 16 vCPUs (Intel Xeon).", "melt and quench of the insulator on the channel with PET-MAD, 10 runs (274 atoms): 1,124 to 3,062 s each on 16 vCPUs (AMD EPYC).", "r²SCAN relaxation of the stack in our DFT code, 10 runs (370 atoms): 253 to 727 s each on 16 vCPUs (Intel Xeon)."]}